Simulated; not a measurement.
{"formula": "MnSeO4", "space_group": "Pnma", "property": "relaxed structure and formation energy", "method": {"name": "r²SCAN+U (U = 1.7 eV on Mn)", "program": "dft", "known_error": "On oxides and halides with a U in our tests, it missed measured formation enthalpies by 0.03 eV per atom and volumes by 1% on average. Its competing phases and elements may have used any of our builds. Put on one zero, their energies agreed within 0.13 meV per atom in nine of ten, but about one magnetic run in fifty ended in another state."}, "notes": ["A learned potential took the relaxation's first steps, and DFT finished it. No distortion of lower symmetry was looked for, except any that an order of spins or orbitals brings, so the crystal may be unstable against one.", "The hull is built from a list of measured and predicted phases of these elements, in the same method. Most of those were relaxed by a learned potential and then loosely by DFT, which in a few left the potential's cell as it was.", "The energies of the metals with a U, and of O₂, F₂ and Cl₂, each have a shift that is fitted to measured formation enthalpies.", "A label such as O1 counts that element's sites, in the structure's order.", "The formation energy is relative to Mn's fitted energy, trigonal Se and O₂'s fitted energy.", "In our tests on oxides of divalent Mn or Ni, the gap in r²SCAN with a U was mostly too narrow, by up to 1.8 eV.", "r²SCAN+U can choose the wrong magnetic order, or give one to a crystal that really has none."], "structure": {"cell": {"a": 9.292, "b": 7.007, "c": 4.998}, "sites": [["Mn", "4a", 0, 0, 0], ["Se", "4c", 0.181, 0.25, 0.4815], ["O", "4c", 0.1236, 0.25, 0.7954], ["O", "4c", 0.3603, 0.25, 0.4575], ["O", "8d", 0.1263, 0.0541, 0.3363]], "relaxed_in": "r²SCAN+U (U = 1.7 eV on Mn)", "before_relaxation": {"source": "a measured one from the Crystallography Open Database", "space_group": "Pnma", "cell": {"a": 9.219, "b": 7.027, "c": 4.96}, "sites": [["Mn", "4a", 0, 0, 0], ["Se", "4c", 0.18, 0.25, 0.463], ["O", "4c", 0.129, 0.25, 0.781], ["O", "4c", 0.362, 0.25, 0.449], ["O", "8d", 0.126, 0.062, 0.327]]}}, "values": {"formation_energy_eV_per_atom": -1.306, "energy_above_hull_meV_per_atom": 61, "band_gap_eV": 2.57, "gap_is_direct": false, "least_direct_gap_eV": 2.67, "density_g_per_cm3": 4.04, "volume_Å3_per_atom": 13.56, "magnetic_order": "antiferromagnetic", "kind_of_order_is_decided_in_this_method": true, "net_moment_μB_per_formula_unit": 0.0, "dimensions_of_bonding": 3, "is_polar": false, "nearest_neighbours_Å": {"Se–O": 1.63, "Mn–O": 2.08}, "neighbours": {"Mn": "6 O (2 at 2.08, 2 at 2.19 and 2 at 2.33 Å) [MnO₆ octahedron, uneven bonds, angles 75 to 105°]", "Se": "4 O (2 at 1.63, 1 at 1.66 and 1 at 1.67 Å) [SeO₄ tetrahedron, angles 106 to 114°]", "O1": "1 Se at 1.66 Å and 2 Mn at 2.33 Å", "O2": "1 Se at 1.67 Å and 2 Mn at 2.19 Å", "O3": "1 Se at 1.63 Å and 1 Mn at 2.08 Å (Se–O–Mn 133°)"}, "shortest_distances_of_other_pairs_Å": {"Mn–Mn": 3.5}, "lowest_mixture_of_other_formulas": [{"formula": "Mn(SeO3)2", "space_group": "P2_1/c", "share_of_atoms": 0.75, "formation_energy_eV_per_atom": -1.211, "structure_is_from": "the Materials Project"}, {"formula": "MnO2", "space_group": "P4_2/mnm", "share_of_atoms": 0.25, "formation_energy_eV_per_atom": -1.836, "structure_is_from": "the Materials Project"}], "energy_above_that_mixture_meV_per_atom": 61}, "measured": ["Measured at an unlisted temperature: a = 9.219 Å, b = 7.027 Å and c = 4.960 Å (Fuess and Will, Zeitschrift für anorganische und allgemeine Chemie 358, 125, 1968; COD 1537317). The relaxed volume is 1.3% larger. In the measured cell, the relaxed fractional coordinates put every atom within 0.10 Å of its measured place.", "Measured: density 4.157 g/cm³ (β, ZnSO4 type, X-ray density).", "Measured: density 4.077 g/cm³ (β, ZnSO4 type, X-ray density).", "Measured: volume 13.39 Å³/atom (diffraction)."], "notes_on_the_results": {"notes": ["Through its 6 O, Mn shares edges with 2 Mn, and corners with 6 Se. Through its 4 O, Se shares corners with 6 Mn.", "Another structure of this formula, one from the Materials Project in space group Cmcm, is level with the crystal, and its volume is about 2% smaller.", "The relaxed crystal is itself among the listed phases, one from the Materials Project, and the Materials Project or the COD lists a sample in its space group.", "Occupations of the d shells' natural orbitals, out of 1 for each spin, with U = 1.7 eV on Mn: Mn, majority 1.00 × 3, 0.99, 0.97 and minority 0.09, 0.06, 0.03, 0.02, 0.01.", "The band gap is indirect, from the zone-boundary point k = (0, 0.5, 0) to Γ. The least direct gap lies at Γ. Here k is in the reciprocal axes of the conventional cell."]}, "run_times": {"relaxation_and_ground_state": ["r²SCAN+U single point, 3 runs (24 atoms, spin-polarised): from 24 s (36 k-points) to 26 s (32 k-points, light settings) on 4 vCPUs, summing to 74 s.", "r²SCAN+U single point, 16 runs (spin-polarised): from 7 s (24 atoms, 36 k-points, light settings) to 23 s (24 atoms, 120 k-points) on 16 vCPUs (AMD EPYC), summing to 3.8 min.", "r²SCAN+U relaxation (24 atoms, 36 k-points, spin-polarised, 6 steps): 19 s on 16 vCPUs (AMD EPYC).", "r²SCAN+U single point with band energies, 2 runs (24 atoms, 120 k-points, spin-polarised): 28 s (bands at 27 k-points) and 36 s (bands at 82 k-points) on 16 vCPUs (AMD EPYC).", "Together these used 88 vCPU-minutes."]}}